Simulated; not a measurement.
{"formula": "LaAlSe2", "space_group": "Pm", "property": "orbital make-up of the electronic states", "method": {"name": "r²SCAN, with Löwdin's projections of the states", "program": "our DFT code", "known_error": "In our tests on 61 crystals, our DFT code and VASP agreed within 0.05 eV on a centre and 1 point on a share nine times in ten, but another choice of orbitals often changes a share by 10 to 60% of itself, and typically moves a centre by 0.1 eV, or by 0.3 for an early metal's d and 0.7 for a metal's p."}, "notes": ["Our DFT code projects the states on free atoms' orbitals, made orthogonal by Löwdin's method, and our own script averages over energy, so counts and shares are approximate.", "A shell's centre is the mean energy of the middle 80% of its filled states, over all its element's atoms, and its marks are the means around their 10% and 90% points. Its count includes its share of the bonds, so a formally empty shell has one too.", "Energies are from the valence-band top, and states are counted down to −12 eV, or −17 for La 5d, Al 3p and Se 4p. A shell may have gaps between its marks, so its centre is a mean and needn't be a level. Weight in a distant band can pull a mark far out, and the centre too.", "The shares of the highest filled and the lowest empty state are means over any states that are degenerate with them. Those within 0.3 eV can differ, since a flatter band nearby can outweigh that state.", "The rest of the states lies in shells that aren't named, such as most elements' outer s, or in no orbital, as between the atoms. Most metals' empty p shells aren't projected on, so their neighbours' counts and shares take in part of that weight.", "The d shell of La is wide enough to take in part of the neighbours' states, so its weight in the filled states can be too high.", "The f shell of La is empty in the free atom, so its count is mixed in from other states, and its weight in the filled states depends much on the projection.", "r²SCAN puts the empty f levels of La too low, so their share of the lowest empty states can be too high.", "These states are calculated without spin–orbit coupling, which would split Se 4p."], "caution": "The crystal's structure or ground state is in some doubt; see the notes after the results.", "structure": {"cell": {"a": 4.287, "b": 4.168, "c": 5.939, "beta": 109.66}, "sites": [["La", "1a", 0, 0, 0], ["Al", "1b", 0.3596, 0.5, 0.424], ["Se", "1a", 0.7109, 0, 0.421], ["Se", "1b", 0.4332, 0.5, 0.8499]], "relaxed_in": "r²SCAN", "starting_structure": "a calculated one from the Alexandria database"}, "values": {"filled_shells": {"La 5d": {"electrons_per_atom": 2.0, "centre_eV": null, "lower_mark_eV": null, "upper_mark_eV": -0.9}, "La 4f": {"electrons_per_atom": 0.2, "centre_eV": -2.18, "lower_mark_eV": -4.4, "upper_mark_eV": -0.5}, "Al 3p": {"electrons_per_atom": 1.6, "centre_eV": null, "lower_mark_eV": null, "upper_mark_eV": -0.8}, "Se 4p": {"electrons_per_atom": 4.5, "centre_eV": -3.8, "lower_mark_eV": -5.8, "upper_mark_eV": -2.4}}, "shares_within_0.3_eV_of_the_valence_band_top_percent": {"Al 3p": 25, "Se 4p": 23, "La 5d": 20, "La 4f": 12, "the rest": 20}, "shares_within_0.3_eV_of_the_conduction_band_bottom_percent": {"La 5d": 45, "La 4f": 19, "Se 4p": 8, "Al 3p": 6, "the rest": 21}, "shares_of_the_highest_filled_state_percent": {"Se 4p": 26, "Al 3p": 21, "La 5d": 17, "La 4f": 16, "the rest": 19}, "shares_of_the_lowest_empty_state_percent": {"La 5d": 46, "La 4f": 14, "Al 3p": 7, "Se 4p": 7, "the rest": 26}}, "ground_state": {"method": "r²SCAN", "program": "our DFT code", "energy_above_hull_meV_per_atom": 120, "magnetic_order": "none"}, "notes_on_the_results": {"notes": ["Part of La 5d lies far down, among the s bands, which pull its lower mark down to −9.9 eV, and can pull its centre too, which comes out at −3.34 eV, so neither is given as a value.", "Part of Al 3p lies far down, among the s bands, which pull its lower mark down to −13.8 eV, and can pull its centre too, which comes out at −4.77 eV, so neither is given as a value.", "The remaining notes are on the crystal's structure and ground state.", "In r²SCAN, a gap as narrow as this crystal's is often half the real one, or less."]}, "run_times": {"this_property": ["Our DFT code, r²SCAN single point with density of states (4 atoms, 294 k-points, 1,820-point k-mesh for the density of states): 20 s on 16 vCPUs (AMD EPYC)."]}}